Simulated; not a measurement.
{"formula": "C16H13IN2S", "space_group": "P-1", "property": "electric field gradients and quadrupole couplings", "method": {"name": "r²SCAN+rVV10", "program": "dft", "known_error": "In our tests on 74 crystals, 83 quadrupole couplings of various elements lay typically 10% from the measured ones, and within 25% four times in five, though small ones can be far off."}, "notes": ["The gradients are for atoms at rest. Vzz is the tensor's principal value of largest size. A coupling is the size of eQVzz/h, for the isotope's tabulated quadrupole moment Q (Stone, IAEA, INDC(NDS)-0833, 2021). A site's number counts its element's sites in the structure's order.", "Spin–orbit coupling is left out, which can move the gradients at and beside I. In our tests it moved some heavy elements' by next to nothing, and Bi's in Bi₂Se₃ by over half.", "Our tests had no ²H, and no ¹⁴N in a molecule. Where water or a CH₃, NH₃ or NH₄ group turns, a measured coupling is an average, and can be far smaller.", "The remaining notes are on the crystal's structure and ground state.", "In a crystal of molecules, the gap in r²SCAN+rVV10 was typically 35 to 45% narrower than by G₀W₀ in our tests.", "With spin–orbit coupling a gap in r²SCAN+rVV10 is usually too narrow, so it needn't be nearer the real one than the gap without."], "caution": "Some of these results are doubtful; see the notes after them.", "structure": {"cell": {"a": 7.41, "b": 9.622, "c": 11.459, "alpha": 91.19, "beta": 106.23, "gamma": 110.37}, "sites": [["C", "2i", 0.0237, 0.3169, 0.0078], ["C", "2i", 0.0247, 0.1931, 0.1886], ["C", "2i", 0.1005, 0.3188, 0.1338], ["C", "2i", 0.1281, 0.9353, 0.8829], ["C", "2i", 0.1266, 0.81, 0.0647], ["C", "2i", 0.1535, 0.0831, 0.3754], ["C", "2i", 0.1727, 0.3173, 0.4], ["C", "2i", 0.2035, 0.9371, 0.0107], ["C", "2i", 0.2497, 0.1392, 0.4953], ["C", "2i", 0.3509, 0.3868, 0.6216], ["C", "2i", 0.3493, 0.6333, 0.8557], ["C", "2i", 0.3851, 0.7329, 0.77], ["C", "2i", 0.36, 0.0788, 0.0692], ["C", "2i", 0.3995, 0.1802, 0.9844], ["C", "2i", 0.4565, 0.6755, 0.9793], ["C", "2i", 0.4704, 0.1239, 0.1933], ["H", "2i", 0.0834, 0.4156, 0.966], ["H", "2i", 0.1221, 0.9753, 0.3283], ["H", "2i", 0.1551, 0.4234, 0.3838], ["H", "2i", 0.1836, 0.8096, 0.1628], ["H", "2i", 0.2211, 0.4173, 0.1898], ["H", "2i", 0.2331, 0.5224, 0.8246], ["H", "2i", 0.2485, 0.3561, 0.6771], ["H", "2i", 0.298, 0.6988, 0.6738], ["H", "2i", 0.3155, 0.0894, 0.5705], ["H", "2i", 0.3703, 0.4995, 0.5992], ["H", "2i", 0.4283, 0.5987, 0.0458], ["H", "2i", 0.4965, 0.3788, 0.6678], ["H", "2i", 0.4442, 0.0471, 0.2602], ["N", "2i", 0.1074, 0.1964, 0.3169], ["N", "2i", 0.2611, 0.2846, 0.508], ["S", "2i", 0.2494, 0.1034, 0.8345], ["I", "2i", 0.194, 0.7102, 0.4012]], "relaxed_in": "r²SCAN+rVV10", "starting_structure": "a measured one from the Crystallography Open Database"}, "values": {"sites": {"C1": {"Vzz_1e21_V_per_m2": 2.73, "asymmetry": 0.15}, "C2": {"Vzz_1e21_V_per_m2": 2.52, "asymmetry": 0.99}, "C3": {"Vzz_1e21_V_per_m2": 2.27, "asymmetry": 0.41}, "C4": {"Vzz_1e21_V_per_m2": -2.14, "asymmetry": 0.16}, "C5": {"Vzz_1e21_V_per_m2": 3.06, "asymmetry": 0.18}, "C6": {"Vzz_1e21_V_per_m2": -2.79, "asymmetry": 0.56}, "C7": {"Vzz_1e21_V_per_m2": -2.21, "asymmetry": 0.27}, "C8": {"Vzz_1e21_V_per_m2": 2.19, "asymmetry": 0.49}, "C9": {"Vzz_1e21_V_per_m2": -2.65, "asymmetry": 0.35}, "C10": {"Vzz_1e21_V_per_m2": 4.17, "asymmetry": 0.03}, "C11": {"Vzz_1e21_V_per_m2": 2.93, "asymmetry": 0.08}, "C12": {"Vzz_1e21_V_per_m2": 2.98, "asymmetry": 0.09}, "C13": {"Vzz_1e21_V_per_m2": 2.07, "asymmetry": 0.39}, "C14": {"Vzz_1e21_V_per_m2": -2.66, "asymmetry": 0.04}, "C15": {"Vzz_1e21_V_per_m2": 2.28, "asymmetry": 0.28}, "C16": {"Vzz_1e21_V_per_m2": 2.8, "asymmetry": 0.22}, "H1": {"Vzz_1e21_V_per_m2": 2.9, "asymmetry": 0.06, "isotope": "2H", "quadrupole_coupling_size_MHz": 0.201, "highest_NQR_line_MHz": 0.154}, "H2": {"Vzz_1e21_V_per_m2": 2.83, "asymmetry": 0.08, "isotope": "2H", "quadrupole_coupling_size_MHz": 0.195, "highest_NQR_line_MHz": 0.151}, "H3": {"Vzz_1e21_V_per_m2": 2.52, "asymmetry": 0.12, "isotope": "2H", "quadrupole_coupling_size_MHz": 0.174, "highest_NQR_line_MHz": 0.136}, "H4": {"Vzz_1e21_V_per_m2": 2.73, "asymmetry": 0.06, "isotope": "2H", "quadrupole_coupling_size_MHz": 0.188, "highest_NQR_line_MHz": 0.144}, "H5": {"Vzz_1e21_V_per_m2": 2.9, "asymmetry": 0.09, "isotope": "2H", "quadrupole_coupling_size_MHz": 0.2, "highest_NQR_line_MHz": 0.155}, "H6": {"Vzz_1e21_V_per_m2": 2.82, "asymmetry": 0.06, "isotope": "2H", "quadrupole_coupling_size_MHz": 0.195, "highest_NQR_line_MHz": 0.149}, "H7": {"Vzz_1e21_V_per_m2": 2.68, "asymmetry": 0.08, "isotope": "2H", "quadrupole_coupling_size_MHz": 0.185, "highest_NQR_line_MHz": 0.143}, "H8": {"Vzz_1e21_V_per_m2": 2.75, "asymmetry": 0.05, "isotope": "2H", "quadrupole_coupling_size_MHz": 0.19, "highest_NQR_line_MHz": 0.145}, "H9": {"Vzz_1e21_V_per_m2": 2.96, "asymmetry": 0.09, "isotope": "2H", "quadrupole_coupling_size_MHz": 0.205, "highest_NQR_line_MHz": 0.158}, "H10": {"Vzz_1e21_V_per_m2": 2.7, "asymmetry": 0.09, "isotope": "2H", "quadrupole_coupling_size_MHz": 0.187, "highest_NQR_line_MHz": 0.145}, "H11": {"Vzz_1e21_V_per_m2": 2.89, "asymmetry": 0.08, "isotope": "2H", "quadrupole_coupling_size_MHz": 0.2, "highest_NQR_line_MHz": 0.154}, "H12": {"Vzz_1e21_V_per_m2": 2.65, "asymmetry": 0.08, "isotope": "2H", "quadrupole_coupling_size_MHz": 0.183, "highest_NQR_line_MHz": 0.141}, "H13": {"Vzz_1e21_V_per_m2": 2.84, "asymmetry": 0.06, "isotope": "2H", "quadrupole_coupling_size_MHz": 0.196, "highest_NQR_line_MHz": 0.15}, "N1": {"Vzz_1e21_V_per_m2": -4.57, "asymmetry": 0.09, "isotope": "14N", "quadrupole_coupling_size_MHz": 2.26, "highest_NQR_line_MHz": 1.75}, "N2": {"Vzz_1e21_V_per_m2": -3.92, "asymmetry": 0.04, "isotope": "14N", "quadrupole_coupling_size_MHz": 1.94, "highest_NQR_line_MHz": 1.47}, "S": {"Vzz_1e21_V_per_m2": 18.9, "asymmetry": 0.96, "isotope": "33S", "quadrupole_coupling_size_MHz": 31.7, "highest_NQR_line_MHz": 18.1}, "I": {"Vzz_1e21_V_per_m2": -2.05, "asymmetry": 0.52, "Vzz_axis": "at 78° to the line to its nearest atom, an H", "isotope": "127I", "quadrupole_coupling_size_MHz": 34.0, "highest_NQR_line_MHz": 9.75}}}, "ground_state": {"method": "r²SCAN+rVV10", "program": "dft", "energy_above_hull_meV_per_atom": 195, "magnetic_order": "none"}, "notes_on_the_results": {"notes": ["By Löwdin's projections, I's p orbital along the axis of Vzz holds 1.93 electrons, and the two across it 1.91 each on average. These counts move charge from anions to cations, so they compare only between sites with like neighbours, and to about 0.03 electron. In our tests an imbalance of under 0.2 electron followed the gradient poorly.", "Where the asymmetry is near 1, Vzz's sign and axis say little."]}, "run_times": {"this_property": ["r²SCAN+rVV10 single point with electric field gradients (66 atoms, 60 k-points): 19 s on 16 vCPUs (AMD EPYC).", "r²SCAN+rVV10 single point (66 atoms, 60 k-points): 83 s on 16 vCPUs (Intel Xeon).", "Together these used 27 vCPU-minutes."]}}